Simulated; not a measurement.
{"formula": "Th3Ni3Sn4", "space_group": "I-43d", "property": "electric field gradients and quadrupole couplings", "method": {"name": "r²SCAN", "program": "our DFT code", "known_error": "In our tests on 74 crystals, 83 quadrupole couplings of various elements lay typically 10% from the measured ones, and within 25% four times in five, though small ones can be far off."}, "notes": ["The gradients are for atoms at rest. Vzz is the tensor's principal value of largest size. A coupling is the size of eQVzz/h, for the isotope's tabulated quadrupole moment Q (Stone, IAEA, INDC(NDS)-0833, 2021).", "Spin–orbit coupling is left out, which can move the gradients at and beside Th and Sn. In our tests it moved some heavy elements' by next to nothing, and Bi's in Bi₂Se₃ by over half.", "The gradient at Ni is less sure than the known error says. In our repeats of gradients over 0.3 × 10²¹ V/m² that passed our other checks, our DFT code's and VASP's sizes differed by over a quarter at 17 of 48 sites of Ni and 12 of 44 of Ir, against 4% of all others.", "We haven't compared a gradient at Th with measurement, so the known error doesn't cover it."], "caution": "Some of these results are doubtful; see the notes after them.", "structure": {"cell": {"a": 9.656}, "sites": [["Th", "12a", 0.375, 0, 0.25], ["Ni", "12b", 0.875, 0, 0.25], ["Sn", "16c", 0.0768, 0.0768, 0.0768]], "relaxed_in": "r²SCAN", "starting_structure": "a calculated one from the Materials Project"}, "values": {"sites": {"Th": {"Vzz_1e21_V_per_m2": 13.3, "asymmetry": 0.0, "isotope": "229Th", "quadrupole_coupling_size_MHz": 1002, "highest_NQR_line_MHz": 301}, "Ni": {"Vzz_1e21_V_per_m2": -0.3, "asymmetry": 0.0, "Vzz_axis": "along ⟨100⟩", "isotope": "61Ni", "quadrupole_coupling_size_MHz": 1.16, "highest_NQR_line_MHz": 0.579}, "Sn": {"Vzz_1e21_V_per_m2": 4.99, "asymmetry": 0.0}}}, "ground_state": {"method": "r²SCAN", "program": "our DFT code", "energy_above_hull_meV_per_atom": 20, "magnetic_order": "none"}, "notes_on_the_results": {"notes": ["Among the atoms of Ni, Vzz lies along 3 different directions.", "By Löwdin's projections, Ni's d orbitals hold 8.86 electrons, and dxy + dx²−y² − (dxz + dyz)/2 − dz² is 0.00, with z along the axis of Vzz. These counts move charge from anions to cations, so they compare only between sites with like neighbours, and to about 0.03 electron. A positive imbalance makes Vzz more positive, but uneven p orbitals, which aren't counted, often outweigh it.", "At Th and Sn, a coarser mesh of k-points may change the gradient by up to a quarter, or by 0.04 × 10²¹ V/m² where it is small."]}, "run_times": {"this_property": ["Our DFT code, r²SCAN single point with electric field gradients (20 atoms, 8×8×8 k-mesh): 23 s on 16 vCPUs (AMD EPYC).", "Our DFT code, r²SCAN single point with electric field gradients (20 atoms, 6×6×6 k-mesh): 31 s on 4 vCPUs (AMD EPYC).", "Our DFT code, r²SCAN single point (20 atoms, 6×6×6 k-mesh): 52 s on 4 vCPUs (AMD EPYC).", "Together these used 12 vCPU-minutes."]}}